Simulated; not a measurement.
{"formula": "BaHfSi3O9", "space_group": "P-6c2", "property": "band gap", "method": {"name": "HSE06, without phonons or spin–orbit coupling, but for the values that name the coupling", "program": "dft"}, "notes": ["The change that spin–orbit coupling makes to the gap is from HSE06 made self-consistent with it."], "values": {"band_gap_eV": 6.48, "gap_type": "indirect", "valence_top_at": "K", "conduction_bottom_at": "Γ", "least_direct_gap_eV": 6.67, "least_direct_gap_at": "Γ", "band_gap_with_spin_orbit_eV": 6.48, "least_direct_gap_with_spin_orbit_eV": 6.67}, "structure": {"cell": {"a": 6.772, "c": 10.021}, "sites": [["Ba", "2a", 0, 0, 0], ["Hf", "2c", "1/3", "2/3", 0], ["Si", "6k", 0.4443, 0.0529, 0.25], ["O", "6k", 0.4202, 0.2827, 0.25], ["O", "12l", 0.0869, 0.4081, 0.1165]], "relaxed_in": "r²SCAN", "starting_structure": "a calculated one from the Materials Project"}, "ground_state": {"method": "r²SCAN", "program": "dft", "energy_above_hull_meV_per_atom": 0, "band_gap_eV": 5.34, "band_gap_with_spin_orbit_eV": 5.34, "magnetic_order": "none"}, "notes_on_the_results": {"on_the_method": {"known_error": "In our tests on 19 crystals other than halides to which it gave over 6 eV, HSE06 missed the measured gap, mostly an edge of absorption, by 0.65 eV on average, and was usually too narrow."}}, "run_times": {"this_property": ["HSE06 single point with band energies (28 atoms, 18 k-points, bands at 1 k-point): 72 s on 16 vCPUs (AMD EPYC).", "HSE06 single point (28 atoms, 18 k-points): 62 s on 16 vCPUs (Intel Xeon).", "HSE06+SOC single point (28 atoms, 18 k-points): 7.8 min on 16 vCPUs (AMD EPYC).", "Together these used 2.7 vCPU-hours."]}}